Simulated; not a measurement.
{"formula": "CaAl2O4", "space_group": "P2_1/c", "property": "point defect", "of": {"defect": "Si on Al's site", "site": ["Al", "4e", 0.2255, 0.0591, 0.3682]}, "method": {"name": "DD-RSH-CAM supercell at one k-point, with the atoms held where r²SCAN left them after a search in PBEsol, and corrected for its size", "program": "VASP 6.6.1, with our DFT code for the band gap and the permittivities, and pydefect 0.10.1 for the correction", "known_error": "Seventeen donors' levels were 0.19 eV from measured ones on average, but the six deeper than 0.1 eV were 0.4 off and the worst 1.7."}, "notes": ["Only the nearest neighbours are listed, so longer bonds may be left out.", "In our tests on nine oxides of Zn, Cd or main-group metals, DD-RSH-CAM's gap was always wider than the measured one, by 0.7 eV on average. So this gap may be too wide, and levels may lie nearer one edge or both than is given.", "The remaining notes are on the crystal's structure and ground state.", "The measured crystal that matches it was made under high pressure, and may be only metastable at normal pressure.", "A real form can lie above another if it is made at high pressure or temperature. DFT can also misrank two forms, as r²SCAN puts rutile above anatase, and hcp Co above bcc.", "The gap in r²SCAN is typically 20 to 30% too narrow, by our tests."], "caution": "The crystal's structure or ground state is in some doubt; see the notes after the results.", "values": {"host_band_gap_eV": 8.53, "stable_charges": [1, -1], "transition_levels": [{"charges": "+1/-1", "above_valence_band_eV": 7.98, "below_conduction_band_eV": 0.56}]}, "structure": {"cell": {"a": 7.937, "b": 8.604, "c": 10.274, "beta": 94.99}, "sites": [["Ca", "4e", 0.0008, 0.2141, 0.128], ["Ca", "4e", 0.4653, 0.2413, 0.1461], ["Al", "4e", 0.1787, 0.5559, 0.1388], ["Al", "4e", 0.2255, 0.0591, 0.3682], ["Al", "4e", 0.2934, 0.6081, 0.6162], ["Al", "4e", 0.304, 0.0976, 0.8901], ["O", "4e", 0.0212, 0.5156, 0.8301], ["O", "4e", 0.151, 0.7424, 0.0726], ["O", "4e", 0.2147, 0.0654, 0.0393], ["O", "4e", 0.23, 0.2442, 0.2921], ["O", "4e", 0.2712, 0.0777, 0.5376], ["O", "4e", 0.2844, 0.5752, 0.2974], ["O", "4e", 0.3495, 0.5665, 0.7824], ["O", "4e", 0.4886, 0.6578, 0.5612]], "relaxed_in": "r²SCAN", "starting_structure": "a measured one from the Crystallography Open Database"}, "ground_state": {"method": "r²SCAN", "program": "our DFT code", "energy_above_hull_meV_per_atom": 10, "magnetic_order": "none"}, "notes_on_the_results": {"notes": ["Charges from +1 to −1 were calculated, in a supercell of 112 atoms whose images lie 11.7 Å apart. There, at one mean-value k-point, away from Γ, VASP relaxed twelve defect structures with PBEsol, and then, with r²SCAN, the best at each charge that the defect held. A relaxation stops, often at its first step in the second functional, once it is predicted to gain under 4 meV more in the first or 8 meV in the second, and that gain is counted. One that runs out of steps may have up to 50 meV left. The size correction (after Kumagai and Oba) uses a static permittivity of 7.9 to 11.0 by axis. Of three sites it is on the one that is lowest at a charge of +1, by 0.03 and 0.12 eV in PBEsol. Its other charges were started only there, and on another site its levels may differ. Of the four sites that Al has, only three were calculated.", "VASP then ran DD-RSH-CAM on two of the defect's structures and on the perfect cell, with the atoms held. Those are the states that were stable in r²SCAN or might become so, and the hybrid hasn't tested any other charge. The valence-band top is the perfect cell's highest level, moved by r²SCAN's step from its k-point to the true top, and the gap of 8.5 eV is DD-RSH-CAM's by our DFT code. DD-RSH-CAM's share of exact exchange falls from 100% at short range to 36% at long range, which is the inverse of the crystal's electronic permittivity, and is half way between at 0.3 Å.", "As the Fermi level rises through the gap, the defect's charge goes from +1 to −1. (+1/−1) lies 7.98 eV above the valence-band top and 0.56 eV below the conduction-band bottom. It takes more than one electron at once (negative U), and there the charge 0 lies 0.49 eV higher by a hydrogen-like estimate.", "Counting from the valence-band top, the study from r²SCAN's energies, in HSE06's gap of 6.3 eV, has (+1/−1) at 6.15 eV. That puts (+1/−1) 0.11 eV below HSE06's conduction-band bottom.", "At a charge of +1, it has 4 O at 1.64 Å, where Al had 4 O at 1.75 to 1.78 Å. At a charge of −1, it has 3 O at 1.68 to 1.72 Å, where Al had 4 O at 1.75 to 1.78 Å (of which 1 O is now 2.88 Å away), and lies 0.3 Å off the site, and one O atom has moved 1.1 Å away from the defect's site.", "The remaining notes are on the crystal's structure and ground state.", "The crystal lies 10 meV per atom above another structure of this formula, one from the Materials Project in space group P2_1/m."]}, "run_times": {"this_property": ["Our DFT code, r²SCAN DFPT permittivity and Born charges with their ground state (56 atoms, 18 k-points, further k-points of its own for the field's response): 51 s on 16 vCPUs (AMD EPYC).", "Our DFT code, RPA@r²SCAN dielectric matrix at one q-point with its ground state (56 atoms, 1 k-point, 2,916 empty bands, 100 eV screening cutoff): 2.2 min on 16 vCPUs (AMD EPYC).", "Our DFT code, DD-RSH-CAM single point (56 atoms, 8 k-points): 3.6 min on 16 vCPUs (AMD EPYC).", "Our DFT code, DD-RSH-CAM's screened stand-in single point with band energies (56 atoms, 8 k-points, bands at 2 k-points): 4.9 min on 16 vCPUs (AMD EPYC).", "Our DFT code, r²SCAN single point (56 atoms, 18 k-points): 10 s on 16 vCPUs (AMD EPYC).", "Our DFT code, HSE06 single point with band energies (56 atoms, 8 k-points, bands at 2 k-points): 3.9 min on 16 vCPUs (AMD EPYC).", "Our DFT code, r²SCAN single point with band energies (56 atoms, 36 k-points, bands at 4 k-points): 15 s on 16 vCPUs (AMD EPYC).", "Our DFT code, r²SCAN DFPT Γ-point phonons, permittivity and Born charges with their ground state (56 atoms, 18 k-points, further k-points of its own for the field's response): 2.3 min on 16 vCPUs (AMD EPYC).", "pydefect, finite-size charge corrections, 13 runs: 2 to 3 s each on 4 vCPUs, summing to 29 s.", "Its runs, timed or not, include those on the perfect crystal, and the semilocal search for the defect's structures."]}}